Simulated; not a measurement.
{"material": "amorphous Hf₈₅Lu₉Sr₆ oxide", "nominal_atomic_percent": {"Hf": 29.36, "Lu": 3.11, "O": 65.46, "Sr": 2.07}, "how_its_cells_were_made": "The learned potential PET-MAD-S 1.6 cooled 6 melts of about 100 atoms (starting temperature 4200 to 4500 K) at 92 to 99 K/ps, with its pressure corrected to DFT's, to 45% of their starting temperature, and then to 300 K in a few ps. VASP, in r²SCAN+rVV10 without spin, then relaxed each glass's atoms and volume at 0 K. Springs kept the hot anions from pairing. So fast a quench leaves more disorder than a real glass has, and the composition may really crystallise or unmix.", "cell": "Number 1 of 6. One cell's values scatter about the glass's.", "atoms_in_the_cell": {"Hf": 29, "Lu": 4, "O": 66, "Sr": 2}, "structure": {"method": "A learned potential's quench, last relaxed in r²SCAN+rVV10 by our DFT code.", "cubic_cell_side_angstrom": 11.005, "positions_angstrom": {"Hf": [[0.95, 10.55, 2.77], [4.63, 10.85, 1.04], [6.27, 2.48, 3.94], [0.26, 4.61, 4.55], [3.36, 7.69, 10.87], [8.72, 4.14, 2.35], [2.93, 2.15, 9.24], [10.73, 5.62, 10.79], [5.17, 9.27, 7.95], [0.55, 1.85, 0.59], [4.32, 0.98, 6.17], [7.29, 0.07, 9.26], [3.04, 2.14, 2.75], [9.31, 1.47, 4.48], [6.32, 9.76, 4.25], [10.76, 0.49, 7.81], [8.56, 6.2, 5.74], [5.32, 5.53, 2.49], [0.15, 4.2, 7.87], [3.19, 4.67, 0.03], [10.38, 9.18, 0.3], [9.81, 7.34, 2.96], [9.02, 2.96, 10.06], [1.94, 10.16, 9.63], [1.95, 9.3, 6.3], [4.97, 6.86, 5.7], [3.41, 3.89, 5.24], [8.7, 9.4, 6.25], [5.99, 2.69, 0.18]], "Lu": [[10.66, 7.94, 8.34], [6.95, 8.47, 0.65], [8.34, 0.15, 1.64], [2.7, 6.33, 7.76]], "O": [[1.56, 5.8, 0.36], [9.08, 5.52, 3.89], [1.62, 8.58, 10.9], [1.73, 8.33, 8.09], [1.87, 3.86, 9.22], [2.81, 7.48, 5.84], [6.87, 4.3, 3.14], [10.75, 9.49, 6.61], [6.62, 9.04, 6.26], [0.42, 6.5, 4.0], [3.72, 9.12, 9.38], [3.41, 2.29, 7.38], [1.77, 10.95, 7.66], [0.71, 10.77, 0.7], [10.03, 7.47, 10.36], [6.52, 9.21, 9.43], [10.04, 0.12, 3.0], [8.77, 7.97, 4.63], [4.16, 5.7, 4.23], [5.02, 1.74, 1.81], [9.65, 5.86, 1.51], [6.7, 5.77, 5.99], [5.18, 8.13, 4.11], [4.45, 3.46, 3.45], [9.96, 4.84, 6.32], [5.01, 4.29, 0.95], [10.87, 9.9, 9.34], [10.22, 2.41, 8.41], [1.06, 1.61, 2.52], [9.59, 4.74, 9.28], [6.67, 6.71, 1.71], [3.71, 6.36, 1.43], [7.72, 3.7, 0.51], [6.37, 0.62, 0.06], [10.5, 3.65, 0.52], [3.5, 0.45, 10.43], [4.73, 8.85, 0.79], [8.53, 10.04, 10.74], [1.94, 3.94, 3.7], [4.11, 5.09, 6.71], [7.26, 2.29, 9.35], [8.74, 10.81, 7.82], [3.08, 0.03, 2.32], [2.45, 2.84, 0.69], [10.58, 1.21, 5.96], [9.55, 1.37, 0.16], [1.49, 4.38, 6.26], [5.5, 0.51, 4.49], [0.61, 6.02, 8.58], [3.88, 10.01, 6.4], [8.89, 7.55, 7.2], [5.72, 0.33, 7.88], [7.91, 1.97, 2.69], [4.77, 7.39, 7.6], [10.1, 3.21, 3.59], [6.49, 10.07, 2.23], [8.86, 8.73, 1.76], [5.24, 2.81, 5.72], [1.65, 9.63, 4.37], [8.16, 10.63, 4.73], [0.31, 8.6, 2.2], [4.58, 3.19, 9.8], [3.01, 1.72, 4.79], [7.78, 2.45, 5.26], [3.7, 6.11, 9.69], [1.12, 1.23, 9.67]], "Sr": [[2.51, 7.46, 3.38], [6.01, 3.87, 7.65]]}}, "density": {"method": "The volume that VASP's r²SCAN+rVV10 gave after the learned potential's quench.", "known_error": "It was 4% from the measured density (root mean square) in 45 oxide glasses and dense films.", "g_per_cm3": 8.85}, "thermal_conductivity": {"method": "Calculated by the harmonic theory of Allen and Feldman, in r²SCAN+rVV10 without spin, by our plane-wave PAW DFT code. That relaxed the cell's atoms again at its volume, to 0.003 eV/Å, and found its force constants by perturbation theory, at 500 eV and Γ. They were interpolated to 4×4×4 wavevectors, with the long-ranged forces of the Born charges. A mode's diffusivity sums its couplings to the others by the heat flux, and we gave that sum's delta function a Gaussian's standard deviation of 1.1 meV, which is four spacings of the lower half of the modes. The modes have Bose–Einstein statistics, and the structure is frozen at every temperature. Anharmonicity, the long free paths of sound waves, any electrons' heat and a film's interfaces are left out.", "known_error": "It usually reads low, and it failed its check on films. For about 55 bulk oxide glasses at room temperature, it gave a median 0.8 of the measured value, and 0.65 to 1.1 for eight in ten. About a quarter of those were measured as diffusivities, which we multiplied by our own heat capacities. For 19 oxide and nitride films the median was 0.8 too, but that range was 0.5 to 1.6, and it predicted the changes between one laboratory's films no better than assuming none. In–Zn and In–Ga–Zn oxides read 0.45 to 0.75, and no oxide of Hf or Zr could be checked. Other temperatures are nearly unchecked, and the cold values can be much lower still, as Si₃N₄'s was at 100 K.", "at_300_k_w_per_m_k": 0.758, "along_x_y_and_z_at_300_k_w_per_m_k": [0.731, 0.803, 0.739], "by_temperature_w_per_m_k": {"100 K": 0.382, "150 K": 0.519, "200 K": 0.625, "250 K": 0.702, "300 K": 0.758, "400 K": 0.827, "500 K": 0.865, "600 K": 0.888}}, "dielectric_response": {"method": "Perturbation theory in r²SCAN+rVV10 by our DFT code, on a shifted 2×2×2 mesh, with the ions' part from the harmonic modes at Γ. One soft mode can dominate that part in a cell.", "known_error": "These weren't themselves checked against measurements. In 356 oxide cells both constants were a median 2% above those of a method in VASP, whose static constant erred by about 25% against measured oxides. That one was 1.6 to 1.8 times too high for five of nine films with much La or Zr, and only 0.4 to 0.6 of the four highest measured constants, those of Nb₂O₅, SrTa₂O₆, LaLuO₃ and a bismuth borate.", "electronic_dielectric_constant": 4.11, "static_dielectric_constant": 18.3, "mean_born_charges_e": {"Hf": 4.89, "Lu": 3.69, "O": -2.45, "Sr": 2.66}}, "run_times": ["r²SCAN+rVV10 relaxation, perturbation theory with a field and Allen–Feldman sums in our DFT code (101 atoms): 1,057 s on 16 vCPUs (AMD EPYC)."]}